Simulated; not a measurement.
{"formula": "Sr7EuIr2O12", "space_group": "R32", "property": "relaxed structure and formation energy", "method": {"name": "r²SCAN", "program": "our DFT code", "known_error": "On oxides and halides in our tests, it missed measured formation enthalpies by 0.07 eV per atom and volumes by 1% on average. Its competing phases and elements may have used any of our builds. Put on one zero, their energies agreed within 0.13 meV per atom in nine of ten, but about one magnetic run in fifty ended in another state."}, "notes": ["A learned potential took the relaxation's first steps, and DFT finished it. No distortion of lower symmetry was looked for, except any that an order of spins or orbitals brings, so the crystal may be unstable against one.", "The values with spin–orbit coupling rest on a further run, with no atom moved and the spins started along c. All the others leave it out. In our tests on six compounds, our DFT code and VASP differed by 0.01 eV per atom on average in the coupling's effect on the formation energy.", "The hull is built from a list of measured and predicted phases of these elements, in the same method. Most of those were relaxed by a learned potential and then loosely by DFT, which in a few left the potential's cell as it was.", "In our tests the cohesive energies of 22 transition metals missed by 0.4 eV per atom on average, and a compound carries its elements' errors in proportion.", "The states at the Fermi level are averaged over about 0.1 eV.", "A label such as Sr1 counts that element's sites, in the structure's order.", "Our list of phases has no other structure of this formula, so none was compared.", "r²SCAN puts Eu's filled 4f levels too high, which narrows the gap of a compound of divalent Eu or closes it, and its volume can be 5% too small. It also binds trivalent Eu too weakly, by about 0.6 eV for each Eu atom beyond its usual error, in our test against measurement.", "Without a U, r²SCAN can turn an insulating oxide or halide with moments into a metal.", "r²SCAN can choose the wrong magnetic order in a metal."], "caution": "Some of these results are doubtful; see the notes after them.", "values": {"formation_energy_eV_per_atom": -2.548, "energy_above_hull_meV_per_atom": 3, "cohesive_energy_eV_per_atom": 5.42, "band_gap_eV": 0.0, "states_at_fermi_level_per_eV_per_atom": 0.37, "unenhanced_sommerfeld_coefficient_mJ_per_K2_per_mol_of_atoms": 0.87, "density_g_per_cm3": 6.91, "volume_Å3_per_atom": 14.65, "magnetic_order": "ferromagnetic", "kind_of_order_is_decided_in_this_method": true, "net_moment_μB_per_formula_unit": 7.0, "formation_energy_with_spin_orbit_eV_per_atom": -2.561, "band_gap_with_spin_orbit_eV": 0.0, "states_at_fermi_level_with_spin_orbit_per_eV_per_atom": 0.39, "dimensions_of_bonding": 3, "is_polar": false, "nearest_neighbours_Å": {"Ir–O": 2.06, "Eu–O": 2.36, "Sr–O": 2.44}, "neighbours": {"Sr1": "6 O at 2.44 Å [distorted SrO₆ trigonal prism]", "Sr2 and Sr3": "8 O at 2.55 to 2.79 Å", "Eu": "6 O at 2.36 Å [distorted EuO₆ trigonal prism]", "Ir": "6 O (3 at 2.06 and 3 at 2.08 Å) [IrO₆ octahedron]", "O1": "1 Ir at 2.06 Å and 5 Sr at 2.44 to 2.75 Å", "O2": "1 Ir at 2.08 Å, 1 Eu at 2.36 Å and 4 Sr at 2.55 to 2.79 Å"}, "shortest_distances_of_other_pairs_Å": {"Eu–Ir": 2.86, "Sr–Ir": 2.97, "Sr–Sr": 3.57, "Sr–Eu": 3.61}, "lowest_mixture_of_other_formulas": [{"formula": "Sr4IrO6", "space_group": "R-3c", "share_of_atoms": 0.5, "formation_energy_eV_per_atom": -2.502, "structure_is_from": "the Materials Project"}, {"formula": "Sr3EuIrO6", "space_group": "R-3c", "share_of_atoms": 0.5, "formation_energy_eV_per_atom": -2.6, "structure_is_by_analogy": true}], "energy_above_that_mixture_meV_per_atom": 3}, "structure": {"cell": {"a": 9.78, "c": 11.674}, "sites": [["Sr", "3a", 0, 0, 0], ["Sr", "9d", 0.3649, 0, 0], ["Sr", "9e", 0.6313, 0, 0.5], ["Eu", "3b", 0, 0, 0.5], ["Ir", "6c", 0, 0, 0.2548], ["O", "18f", 0.0253, 0.183, 0.1521], ["O", "18f", 0.0261, 0.842, 0.6415]], "relaxed_in": "r²SCAN", "before_relaxation": {"source": "a guess, made by putting other elements into another crystal's structure, and relaxing or resizing it with learned potentials", "space_group": "R32", "cell": {"a": 9.804, "c": 11.69}, "sites": [["Sr", "3a", 0, 0, 0], ["Sr", "9d", 0.3657, 0, 0], ["Sr", "9e", 0.6303, 0, 0.5], ["Eu", "3b", 0, 0, 0.5], ["Ir", "6c", 0, 0, 0.2541], ["O", "18f", 0.0259, 0.1842, 0.1513], ["O", "18f", 0.0267, 0.8426, 0.6414]]}}, "notes_on_the_results": {"notes": ["Through its 6 O, Sr1 shares faces with 2 Ir, edges with 9 Sr, and corners with 6 Sr (Sr–O–Sr 170°). Through its 8 O, Sr2 shares faces with 4 Sr and 2 Ir, edges with 5 Sr and 2 Eu, and corners with 6 Sr and 2 Ir. Through its 8 O, Sr3 shares faces with 4 Sr and 2 Ir, edges with 6 Sr and 1 Eu, and corners with 4 Sr, 2 Eu and 2 Ir. Through its 6 O, Eu shares faces with 2 Ir, edges with 9 Sr, and corners with 6 Sr. Through its 6 O, Ir shares faces with 7 Sr and 1 Eu, and corners with 6 Sr.", "The formation energy is relative to fcc Sr (ferromagnetic in r²SCAN, unlike the real metal; the moments lower that metal by about 8 meV per Sr atom), distorted bcc Eu (antiferromagnetic in r²SCAN), fcc Ir and O₂ molecules.", "The relaxed crystal is itself among the listed phases, one built by analogy with a form of Sr₇CaIr₂O₁₂.", "Its Eu has a moment of about 6 μB, which marks it as trivalent, or nearly so. The real trivalent ion has no moment in its ground state, since its orbital moment, which is left out here, cancels its spin. r²SCAN also puts its one empty majority-spin 4f level at or just above the Fermi level, which closes any real gap or makes it far too narrow.", "Its Fermi level lies about 0.5 eV below a gap of about 2.3 eV, with 2 holes between them for every 22 atoms."]}, "run_times": {"relaxation_and_ground_state": ["The learned potential PET-OMat, first guess at the structure, which DFT may not use (22 atoms): 10 s on 4 vCPUs (Intel Xeon).", "Our DFT code, r²SCAN single point, 2 runs (22 atoms, spin-polarised): 17 s (54 k-points, light settings) and 30 s (32 k-points) on 4 vCPUs.", "Our DFT code, r²SCAN single point, 13 runs (spin-polarised): from 7 s (22 atoms, 108 k-points, light settings) to 5.7 min (88 atoms, 128 k-points) on 16 vCPUs, summing to 19 min.", "Our DFT code, r²SCAN relaxation, 3 runs (spin-polarised): from 32 s (22 atoms, 128 k-points, 6 steps) to 3.2 min (88 atoms, 32 k-points, 8 steps) on 16 vCPUs (AMD EPYC), summing to 5.4 min.", "Our DFT code, r²SCAN single point with band energies, 2 runs (22 atoms, 8×8×8 k-mesh, spin-polarised): 59 s (bands at 100 k-points) and 81 s (bands at 48 k-points) on 16 vCPUs.", "Our DFT code, r²SCAN single point with density of states (22 atoms, 54 k-points, 432-point k-mesh for the density of states, spin-polarised): 47 s on 16 vCPUs (Intel Xeon).", "Our DFT code, r²SCAN+SOC single point with density of states (22 atoms, 54 k-points, 432-point k-mesh for the density of states): 2.2 min on 16 vCPUs (Intel Xeon).", "Together these used 8.0 vCPU-hours."]}}